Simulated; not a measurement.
{"formula": "ZnGa2Te4", "space_group": "I-4", "property": "shifts of the vibrations at Γ with pressure", "method": {"name": "harmonic modes at Γ, from force constants by displacements in r²SCAN+rVV10, in cells with 2% less and more volume, with the shape and atoms relaxed", "program": "The DFT code, with our own scripts for the modes and their slopes", "known_error": "In our tests on 14 insulators without moments, half of 62 measured slopes, all under 10 cm⁻¹ per GPa, were met within 0.4, and nine in ten within 1.1."}, "notes": ["A Grüneisen parameter is −d ln ν/d ln V, and a slope is that times the frequency over the bulk modulus, both at zero pressure and 0 K.", "In our tests, two codes' Grüneisen parameters differed by up to 0.15 for lines above 170 cm⁻¹, and mostly by up to 0.4 for those from 90 to 150, and none under 90 was compared. For a line near 90 cm⁻¹ that pressure softens fast, they were −5.9 and −4.4.", "Polar modes are taken at their transverse frequencies.", "The values leave out spin–orbit coupling.", "The remaining notes are on the crystal's structure and ground state.", "The gap in r²SCAN+rVV10 is typically 20 to 30% too narrow, by our tests.", "With spin–orbit coupling a gap in r²SCAN+rVV10 is usually too narrow, so it needn't be nearer the real one than the gap without."], "structure": {"cell": {"a": 5.971, "c": 11.811}, "sites": [["Zn", "2a", 0, 0, 0], ["Ga", "2b", 0, 0, 0.5], ["Ga", "2c", 0, 0.5, 0.25], ["Te", "8g", 0.2327, 0.2645, 0.6335]], "relaxed_in": "r²SCAN+rVV10", "starting_structure": "a calculated one from the Materials Project"}, "values": {"highest_mode_slope_cm-1_per_GPa": 5.8, "highest_mode_gruneisen_parameter": 0.99, "least_gruneisen_parameter_of_modes_from_50_cm-1": -0.1, "modes": [{"frequency_cm-1": 61, "symmetry": "E", "allowed_in": "Raman and infrared", "gruneisen_parameter": -0.1, "slope_cm-1_per_GPa": -0.2, "kinetic_energy_and_motion": "Te 70%, Ga 16%"}, {"frequency_cm-1": 76, "symmetry": "B", "allowed_in": "Raman and infrared", "gruneisen_parameter": 0.6, "slope_cm-1_per_GPa": 1.2, "kinetic_energy_and_motion": "Te 51%, Zn 28%, Ga 21%"}, {"frequency_cm-1": 79, "symmetry": "E", "allowed_in": "Raman and infrared", "gruneisen_parameter": 0.1, "slope_cm-1_per_GPa": 0.3, "kinetic_energy_and_motion": "Te 67%, Ga 24%"}, {"frequency_cm-1": 97, "symmetry": "B", "allowed_in": "Raman and infrared", "gruneisen_parameter": 0.2, "slope_cm-1_per_GPa": 0.6, "kinetic_energy_and_motion": "Te 75%, Ga 24%"}, {"frequency_cm-1": 107, "symmetry": "A", "allowed_in": "Raman", "gruneisen_parameter": 1.4, "slope_cm-1_per_GPa": 3.9, "kinetic_energy_and_motion": "Te 100%"}, {"frequency_cm-1": 133, "symmetry": "A", "allowed_in": "Raman", "gruneisen_parameter": 1.0, "slope_cm-1_per_GPa": 3.7, "kinetic_energy_and_motion": "Te 100%"}, {"frequency_cm-1": 145, "symmetry": "A", "allowed_in": "Raman", "gruneisen_parameter": 0.9, "slope_cm-1_per_GPa": 3.5, "kinetic_energy_and_motion": "Te 100%"}, {"frequency_cm-1": 166, "symmetry": "E", "allowed_in": "Raman and infrared", "gruneisen_parameter": 1.4, "slope_cm-1_per_GPa": 6.4, "kinetic_energy_and_motion": "Zn 67%, Te 33%; stretches Zn–Te"}, {"frequency_cm-1": 183, "symmetry": "B", "allowed_in": "Raman and infrared", "gruneisen_parameter": 1.05, "slope_cm-1_per_GPa": 5.2, "kinetic_energy_and_motion": "Te 44%, Ga 30%, Zn 26%; stretches Zn–Te and Ga–Te"}, {"frequency_cm-1": 187, "symmetry": "B", "allowed_in": "Raman and infrared", "gruneisen_parameter": 1.14, "slope_cm-1_per_GPa": 5.7, "kinetic_energy_and_motion": "Te 36%, Ga 32%, Zn 32%; stretches Zn–Te and Ga–Te"}, {"frequency_cm-1": 196, "symmetry": "E", "allowed_in": "Raman and infrared", "gruneisen_parameter": 1.08, "slope_cm-1_per_GPa": 5.7, "kinetic_energy_and_motion": "Ga 65%, Te 35%; stretches Ga–Te"}, {"frequency_cm-1": 209, "symmetry": "E", "allowed_in": "Raman and infrared", "gruneisen_parameter": 0.79, "slope_cm-1_per_GPa": 4.4, "kinetic_energy_and_motion": "Ga 75%, Te 24%; stretches Ga–Te"}, {"frequency_cm-1": 217, "symmetry": "B", "allowed_in": "Raman and infrared", "gruneisen_parameter": 0.99, "slope_cm-1_per_GPa": 5.8, "kinetic_energy_and_motion": "Ga 73%, Te 23%; stretches Ga–Te"}], "bulk_modulus_GPa": 37, "percent_change_of_axes_for_1_percent_of_volume": {"a": 0.36, "c": 0.28}}, "measured": ["Measured on ZnGa2Te4 (alloy, I-42m): bulk modulus 39.8 GPa (295 K, diamond-anvil X-ray diffraction to 12.1 GPa)."], "ground_state": {"method": "r²SCAN+rVV10", "program": "dft", "energy_above_hull_meV_per_atom": 0, "magnetic_order": "none"}, "notes_on_the_results": {"notes": ["A separate calculation of its harmonic spectrum, by frozen waves, found no imaginary mode at its own wavevectors."]}, "run_times": {"this_property": ["r²SCAN+rVV10 relaxation in a fixed cell, 5 runs (7 atoms, 200 k-points): from 6 s (1 step) to 11 s (3 steps) on 16 vCPUs (AMD EPYC), summing to 43 s.", "r²SCAN+rVV10 finite-difference Γ-point phonons with their ground state, 3 runs (7 atoms, 75 k-points): 29 to 62 s each on 16 vCPUs, summing to 2.1 min.", "Together these used 46 vCPU-minutes."]}}